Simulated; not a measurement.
{"formula": "BaPd2In2", "space_group": "P4/nmm", "property": "optical response and colour of a metal", "method": {"name": "r²SCAN", "program": "dft", "known_error": "In our tests on 21 metals, its reflectance near 633 nm missed the measured one by 4 percentage points in the median, but by 19 to 28 in copper, TiN and AuAl₂, and in an earlier test by 38 in VN."}, "notes": ["The spectrum is that of independent particles, without local fields or spin–orbit coupling. The free electrons' damping isn't calculated, but taken as 0.1 eV. The transitions between bands are smeared by 0.1 eV, and their lifetimes, which would smooth peaks and dips, are left out.", "A reflectance is a flat surface's at normal incidence, and the colour is that of its mirror reflection in daylight. They and ε are means over polarisations. The film is free-standing and has that mean ε, and the sunlight is AM1.5G. The sphere is far smaller than the wavelength, and a value for a range is a mean over photon energy.", "The lowest plasmon is taken as the first energy at which ε₁ rises through zero with an ε₂ under 2, or under 5 if that zero is sharp. The strongest peak of energy loss can lie far higher. Over 8 eV ε₁ often grazes zero, so the plasmon can be many eV wide, and another zero could have counted. Its energy hasn't been tested against measurement."], "structure": {"origin_choice": 2, "cell": {"a": 4.838, "c": 10.575}, "sites": [["Ba", "2c", 0.25, 0.25, 0.237], ["Pd", "2a", 0.75, 0.25, 0], ["Pd", "2c", 0.25, 0.25, 0.6247], ["In", "2b", 0.75, 0.25, 0.5], ["In", "2c", 0.25, 0.25, 0.883]], "relaxed_in": "r²SCAN", "starting_structure": "a calculated one from the Alexandria database"}, "values": {"unscreened_plasma_energy_of_free_electrons_eV": 4.43, "least_unscreened_plasma_energy_over_polarisations_eV": 3.06, "polarisation_of_plasmon_and_onset": "across c", "lowest_plasmon_eV": 10.09, "interband_onset_eV": null, "reflectance_percent": {"450 nm": 43, "550 nm": 67, "633 nm": 69, "650 nm": 69}, "permittivity_at_633_nm": {"ε1": -11, "ε2": 12}, "interband_ε2": {"0.5 eV": 68, "0.75 eV": 43, "1 eV": 36, "1.25 eV": 28, "1.5 eV": 22, "2 eV": 11, "3 eV": 6.4, "5 eV": 4.1}, "plasmonic_quality_−ε1/ε2_at_633_nm": 0.96, "colour_CIELAB": {"L*": 85, "a*": -5, "b*": 21, "C*": 21}, "sunlight_absorbed_by_an_opaque_piece_percent": 33, "daylight_through_a_10_nm_film_percent": 43, "width_of_hyperbolic_range_eV": 0.0, "absorption_of_a_small_sphere_in_water_um2_per_um3": {"400 to 700 nm": 34, "700 to 1350 nm": 4.6}, "mean_interband_ε2_from_800_to_2500_nm": 37}, "ground_state": {"method": "r²SCAN", "program": "dft", "energy_above_hull_meV_per_atom": 18, "magnetic_order": "none"}, "notes_on_the_results": {"notes": ["The free electrons' plasma energy is 4.43 eV (5.0 across c and 3.1 along c). The plasmon is given for light polarised across c, where the crystal conducts best. That polarisation's ε₁ first rises through zero at 5.57 eV, but with an ε₂ of 3.6 that is too damped to count as a plasmon. With such a loss a zero counts only if its width is under a fifth of its energy, and this one's width is 3.30 eV. The lowest zero that is sharp, or has little loss, is the plasmon at 10.09 eV.", "Up to 8 eV, the mean ε₂ of the transitions between bands has a local peak of 6.2 at 3.1 eV. For light polarised across c, the ε₂ of the transitions between bands is already over 1 at 0.3 eV, the lowest energy that is looked at, so no onset is given. A clear window, in which it stays under 1 just above the plasmon, is looked for only where the plasmon lies under 5 eV.", "Between 0.5 and 5 eV, a small sphere of it in water absorbs with its most prominent peak at 2.64 eV, where its cross-section for each volume is 54 μm² per μm³ and ε is −3.8 + 5.1i for the polarisation that absorbs most. By 5 eV that cross-section has risen further, to 83. The sphere's plasmon needs ε₁ near −3.5 and a small ε₂.", "From 3.04 eV to 3.80 eV, ε₁ is negative for one polarisation and positive for another, and that is the widest of several such stretches. But to count as hyperbolic it has to be larger in size than ε₂ in both, and no such range is 0.05 eV wide. Within that stretch it comes nearest at 3.60 eV, where ε is −1.7 + 5.5i across c and 0.82 + 6.5i along c."]}, "run_times": {"this_property": ["r²SCAN single point with independent-particle optics (10 atoms, 256 k-points, 128-point k-mesh for the optics, 175 bands, k·p interpolation between the k-points): 2.0 min on 4 vCPUs (AMD EPYC)."]}}